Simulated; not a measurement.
{"material": "amorphous SiO₂/largely crystalline HfO₂ with an oxide layer of 75% Ga and 25% C", "family": "dipole layers between amorphous silica and largely crystalline hafnia", "design": {"dopant": "C", "codopant": "Ga", "share": 75}, "added_cations_1e14_per_cm2": {"C": 1.81, "Ga": 5.44}, "method": "Learned potentials made this structure. NEP89 quenched the two films, and PET-MAD relaxed them, and then, with every mass set to 25 u, melted the middle of the stack at 5000 K, held it at 3200 K for 4.5 ps, cooled it to 1400 K in 9 ps and then to 100 K, and relaxed it. r²SCAN at 500 eV (PAW, Γ point, dipole correction) then relaxed it for up to 12 steps, towards 0.12 eV/Å. Atoms tagged 0 stayed where the potentials put them, and those tagged 2 moved as one body. The undoped stacks' and crystalline oxides' values were calculated beforehand in the DFT code, with the same PAW files. A threshold shift is the vacuum step of a blank, which is the same stack with a layer of HfO₂, less this stack's. In trials with C alone, no chain of bonds joined the silica to the hafnia in 12 of 16 cells. The shift of such a cell is that of two separate faces with the oxide between them, and not of a bonded gate stack. About half of the carbon was free CO₂.", "check_against_measurements": "This method missed its check: for six elements, differences between mean shifts were 0.32 V off, where 0.25 was allowed and predicting no change gives 0.44. That supports a large change's direction, and not its size. The other quantities are unchecked. No measured shift was compared for C. No measured shift was compared for Ga.", "limits": "There is no silicon channel, gate metal or fixed charge, and the layer was put at the interface by hand. The potentials have no explicit long-range electrostatics. PET-MAD's energies favour large dipoles more than r²SCAN's do, so it probably exaggerates differences between layers. The slab's free faces can set its gap. The melt's height is fixed by an assumed volume for each oxide, which the added thickness mostly repeats.", "note": "This is one small glass. Its step scatters from glass to glass by 0.6 to 1.2 V, depending on the layer, so only the mean of many is a prediction. A state's shares are as the DFT code divides it among the atoms, and another division would give other shares.", "zero_of_the_shifts": "The blank only adds HfO₂ to HfO₂, which should shift nothing, yet its vacuum step lies 0.26 ± 0.05 V from that of the stack with no layer, for an unknown cause. So the zero of these shifts is unsure by about that much, and those from the blank were mostly more negative than the measured ones.", "threshold_shift_of_all_cells_V": {"mean": 0.051, "standard_error": 0.082, "cells": 126, "mean_from_the_stack_with_no_layer": 0.314}, "r2SCAN": {"vacuum_step_hafnia_less_silica_eV": -1.478, "slab_gap_eV": 4.362, "highest_filled_state_shares": {"O": 0.95, "Si": 0.0, "Hf": 0.05, "Ga": 0.0, "C": 0.0}, "lowest_empty_state_shares": {"O": 0.44, "Si": 0.01, "Hf": 0.32, "Ga": 0.16, "C": 0.07}, "threshold_shift_V": -0.212, "largest_force_left_eV_per_angstrom": 0.111, "dopants": {"C": {"effective_coordination_number": 2.96, "oxygen_bond_angstrom": 1.281, "share_of_its_oxygens_on_Si": 0.0, "share_of_its_oxygens_on_Hf": 0.33}, "Ga": {"effective_coordination_number": 4.4, "oxygen_bond_angstrom": 1.89, "share_of_its_oxygens_on_Si": 0.2, "share_of_its_oxygens_on_Hf": 0.55}}, "Si_O_Si_bridges": 45, "oxygens_on_one_Si": 6, "O_O_bonds": 0}, "structure_from_the_learned_potentials": {"cell_angstrom": [10.5, 10.5, 29.0], "elements": "O O O O O O O O O Si O O Si Si O Si Si Si O O O O O O O Si O O O O O Si O O O O O O O O O O Si Si Si O Si O O O Si O O O Si Si O O Si Si Si O Si O Si Si O O Si O Si Si O Hf O O O O O O O Hf Hf O O O Hf Hf O Hf O O O Hf Hf O Hf O O O Hf O O O O O O Hf O O O O Hf O O Hf O Hf Hf O O O O Hf O Hf O O O O O Hf O Hf Hf O Hf Hf O Hf O Hf O O O O Ga Ga O O O C O O Ga Ga O O O O Ga O Ga O C", "tags": "100100010010101110101101110110001101111000110010000000101110111110110000222121121221112121122211111112121211212221111122122112111222221221222122111111111111111111111", "positions_angstrom": [[1.57, 1.219, 10.645], [7.977, 2.748, 6.909], [0.426, 9.484, 7.492], [2.857, 10.193, 12.279], [2.584, 2.646, 5.782], [4.185, 0.449, 6.243], [9.515, 9.741, 5.305], [1.666, 5.899, 9.954], [2.039, 4.202, 7.808], [7.746, 1.691, 8.105], [1.798, 9.348, 16.18], [6.371, 1.012, 7.648], [2.678, 1.399, 9.448], [0.568, 9.525, 5.865], [5.603, 8.097, 12.978], [5.355, 5.327, 9.792], [1.43, 7.211, 10.886], [9.56, 9.828, 8.279], [6.471, 10.278, 10.247], [1.297, 8.131, 5.368], [8.67, 6.335, 9.989], [3.366, 2.841, 9.716], [8.597, 4.931, 5.668], [8.13, 1.755, 14.811], [7.604, 2.074, 9.689], [4.211, 2.952, 11.107], [0.085, 3.268, 6.28], [0.542, 4.045, 14.88], [5.966, 6.59, 10.63], [8.351, 9.051, 7.524], [9.152, 0.88, 8.109], [5.559, 10.349, 6.901], [2.547, 7.433, 12.1], [10.44, 7.334, 11.459], [2.138, 6.81, 7.544], [3.878, 0.368, 9.692], [9.439, 9.07, 9.751], [5.683, 0.658, 14.228], [3.215, 2.436, 12.295], [9.245, 4.48, 8.252], [2.243, 1.184, 7.934], [7.773, 6.522, 7.619], [9.075, 7.752, 10.68], [3.004, 8.854, 11.372], [9.147, 3.828, 6.744], [1.614, 5.299, 5.485], [6.541, 7.098, 12.102], [8.038, 7.598, 5.282], [1.598, 0.23, 5.532], [6.657, 4.666, 8.879], [1.607, 3.85, 6.29], [4.051, 5.562, 8.802], [10.165, 6.702, 6.648], [6.602, 9.758, 5.761], [6.829, 1.244, 10.853], [1.216, 6.734, 6.208], [5.438, 1.948, 11.156], [7.883, 7.985, 11.75], [5.046, 9.767, 9.67], [2.69, 1.112, 6.365], [6.55, 4.679, 14.177], [1.866, 8.649, 10.184], [6.945, 1.701, 13.739], [4.452, 8.677, 10.684], [2.139, 1.181, 12.204], [8.066, 5.465, 8.799], [4.812, 4.433, 11.05], [7.532, 1.134, 12.308], [8.619, 6.443, 6.246], [5.19, 9.317, 8.133], [2.451, 5.576, 8.556], [8.099, 9.102, 5.912], [5.705, 3.943, 21.9], [4.235, 7.444, 23.288], [2.94, 2.197, 23.663], [4.419, 7.36, 17.81], [5.382, 9.193, 23.713], [4.315, 5.715, 19.89], [9.365, 4.425, 17.717], [8.235, 3.945, 21.71], [8.062, 2.205, 17.708], [6.822, 5.693, 22.191], [1.571, 2.197, 22.188], [1.753, 0.582, 18.208], [9.53, 5.566, 19.913], [4.438, 0.385, 17.528], [1.572, 9.195, 22.186], [0.345, 5.679, 18.407], [0.133, 2.193, 23.714], [3.265, 0.592, 19.488], [7.047, 5.726, 20.068], [2.94, 9.198, 23.66], [2.939, 5.7, 23.662], [4.235, 0.444, 23.29], [8.353, 3.849, 19.438], [9.738, 2.267, 19.607], [3.01, 3.995, 19.566], [3.187, 7.794, 15.328], [1.779, 5.733, 20.038], [3.956, 4.826, 17.48], [5.711, 9.094, 17.869], [2.985, 7.445, 21.703], [1.735, 9.044, 19.922], [5.38, 5.693, 23.713], [3.562, 9.9, 14.916], [8.19, 5.696, 23.667], [1.959, 2.219, 20.109], [6.012, 2.039, 18.114], [0.455, 3.946, 21.901], [7.547, 9.165, 20.124], [0.456, 7.446, 21.9], [0.134, 9.195, 23.713], [9.486, 7.445, 23.293], [1.49, 3.88, 18.222], [7.071, 2.202, 20.078], [5.716, 5.79, 18.471], [9.96, 7.605, 18.406], [0.82, 9.167, 18.104], [4.234, 3.943, 23.291], [8.235, 0.445, 21.709], [9.755, 10.219, 18.473], [8.191, 2.197, 23.668], [8.237, 7.444, 21.709], [8.841, 3.099, 16.138], [1.938, 7.181, 17.952], [6.822, 2.196, 22.193], [4.318, 9.244, 19.561], [6.552, 4.045, 18.246], [6.954, 7.409, 18.153], [2.985, 0.446, 21.704], [5.707, 0.446, 21.901], [9.488, 0.444, 23.292], [0.456, 0.445, 21.897], [1.57, 5.697, 22.187], [3.196, 7.473, 19.625], [5.382, 2.194, 23.718], [6.823, 9.195, 22.19], [8.375, 0.571, 19.563], [5.709, 7.444, 21.9], [9.485, 3.944, 23.295], [8.191, 9.198, 23.666], [8.351, 7.346, 19.633], [2.982, 3.946, 21.706], [0.132, 5.696, 23.716], [5.944, 8.994, 15.975], [6.827, 0.192, 18.309], [4.159, 3.865, 15.841], [3.139, 6.47, 16.667], [5.16, 5.084, 14.947], [7.782, 4.526, 15.213], [6.856, 5.784, 13.011], [1.112, 5.021, 15.498], [0.156, 2.048, 16.476], [4.33, 2.368, 19.293], [4.36, 1.023, 15.723], [0.66, 2.141, 18.388], [1.114, 1.37, 13.426], [6.3, 3.183, 13.512], [5.423, 2.509, 16.256], [2.42, 5.144, 15.425], [5.472, 9.261, 14.284], [0.467, 5.861, 16.169], [1.274, 2.227, 15.011], [3.059, 2.366, 15.448], [2.812, 8.996, 15.517]]}, "structure_after_r2SCAN": {"cell_angstrom": [10.5, 10.5, 29.0], "elements": "O O O O O O O O O Si O O Si Si O Si Si Si O O O O O O O Si O O O O O Si O O O O O O O O O O Si Si Si O Si O O O Si O O O Si Si O O Si Si Si O Si O Si Si O O Si O Si Si O Hf O O O O O O O Hf Hf O O O Hf Hf O Hf O O O Hf Hf O Hf O O O Hf O O O O O O Hf O O O O Hf O O Hf O Hf Hf O O O O Hf O Hf O O O O O Hf O Hf Hf O Hf Hf O Hf O Hf O O O O Ga Ga O O O C O O Ga Ga O O O O Ga O Ga O C", "tags": "100100010010101110101101110110001101111000110010000000101110111110110000222121121221112121122211111112121211212221111122122112111222221221222122111111111111111111111", "positions_angstrom": [[1.618, 1.204, 10.608], [7.977, 2.748, 6.909], [0.426, 9.484, 7.492], [2.916, 10.145, 12.231], [2.584, 2.646, 5.782], [4.185, 0.449, 6.243], [9.515, 9.741, 5.305], [1.667, 5.863, 9.956], [2.039, 4.202, 7.808], [7.746, 1.691, 8.105], [2.184, 9.261, 15.875], [6.371, 1.012, 7.648], [2.731, 1.397, 9.426], [0.568, 9.525, 5.865], [5.684, 7.989, 12.914], [5.364, 5.319, 9.772], [1.471, 7.184, 10.878], [9.56, 9.828, 8.279], [6.522, 10.298, 10.223], [1.297, 8.131, 5.368], [8.716, 6.335, 9.97], [3.453, 2.824, 9.685], [8.597, 4.931, 5.668], [8.537, 1.769, 14.648], [7.612, 2.136, 9.655], [4.284, 2.932, 11.084], [0.085, 3.268, 6.28], [1.017, 4.014, 14.713], [6.012, 6.578, 10.581], [8.351, 9.051, 7.524], [9.152, 0.88, 8.109], [5.559, 10.349, 6.901], [2.604, 7.391, 12.073], [10.484, 7.33, 11.454], [2.138, 6.81, 7.544], [3.932, 0.376, 9.696], [9.495, 9.071, 9.738], [6.078, 0.639, 14.101], [3.281, 2.397, 12.253], [9.245, 4.48, 8.252], [2.243, 1.184, 7.934], [7.773, 6.522, 7.619], [9.14, 7.752, 10.648], [3.066, 8.804, 11.338], [9.147, 3.828, 6.744], [1.614, 5.299, 5.485], [6.657, 7.062, 12.019], [8.038, 7.598, 5.282], [1.598, 0.23, 5.532], [6.657, 4.666, 8.879], [1.607, 3.85, 6.29], [4.051, 5.562, 8.802], [10.165, 6.702, 6.648], [6.602, 9.758, 5.761], [6.907, 1.262, 10.82], [1.216, 6.734, 6.208], [5.528, 1.951, 11.211], [7.935, 8.031, 11.681], [5.093, 9.775, 9.666], [2.69, 1.112, 6.365], [6.952, 4.689, 14.078], [1.929, 8.6, 10.152], [7.304, 1.716, 13.637], [4.52, 8.664, 10.665], [2.217, 1.132, 12.142], [8.066, 5.465, 8.799], [4.848, 4.429, 11.046], [7.775, 1.154, 12.171], [8.619, 6.443, 6.246], [5.19, 9.317, 8.133], [2.451, 5.576, 8.556], [8.099, 9.102, 5.912], [6.354, 3.892, 21.637], [4.884, 7.393, 23.024], [3.588, 2.146, 23.4], [5.009, 7.29, 17.521], [6.03, 9.142, 23.45], [4.946, 5.677, 19.654], [9.9, 4.434, 17.474], [8.883, 3.894, 21.447], [8.635, 2.171, 17.502], [7.47, 5.642, 21.928], [2.219, 2.146, 21.925], [2.331, 0.527, 17.935], [10.148, 5.522, 19.683], [4.969, 0.289, 17.322], [2.221, 9.144, 21.922], [0.931, 5.64, 18.171], [0.782, 2.142, 23.451], [3.843, 0.5, 19.226], [7.657, 5.66, 19.792], [3.589, 9.147, 23.397], [3.587, 5.649, 23.398], [4.884, 0.392, 23.027], [8.934, 3.812, 19.196], [10.313, 2.23, 19.394], [3.61, 3.947, 19.294], [3.651, 7.748, 15.084], [2.404, 5.688, 19.773], [4.442, 4.747, 17.332], [6.328, 9.026, 17.656], [3.634, 7.394, 21.44], [2.367, 9.025, 19.657], [6.028, 5.642, 23.45], [4.009, 9.865, 14.743], [8.838, 5.645, 23.404], [2.547, 2.155, 19.836], [6.573, 2.0, 17.889], [1.104, 3.895, 21.638], [8.117, 9.11, 19.84], [1.105, 7.395, 21.637], [0.782, 9.144, 23.45], [10.134, 7.394, 23.03], [2.027, 3.828, 17.996], [7.655, 2.162, 19.827], [6.304, 5.728, 18.2], [10.548, 7.566, 18.184], [1.386, 9.119, 17.85], [4.882, 3.892, 23.028], [8.884, 0.394, 21.445], [10.336, 10.181, 18.225], [8.84, 2.146, 23.405], [8.885, 7.393, 21.446], [9.351, 3.109, 15.929], [2.526, 7.153, 17.704], [7.471, 2.144, 21.93], [4.943, 9.157, 19.321], [7.122, 3.988, 17.975], [7.549, 7.341, 17.894], [3.633, 0.395, 21.441], [6.356, 0.394, 21.638], [10.136, 0.393, 23.028], [1.105, 0.394, 21.634], [2.219, 5.646, 21.924], [3.809, 7.412, 19.365], [6.03, 2.143, 23.454], [7.472, 9.144, 21.927], [8.955, 0.537, 19.289], [6.358, 7.393, 21.637], [10.134, 3.894, 23.031], [8.839, 9.147, 23.403], [8.942, 7.29, 19.372], [3.631, 3.894, 21.443], [0.781, 5.644, 23.452], [6.51, 8.951, 15.755], [7.399, 0.162, 18.039], [4.584, 3.8, 15.681], [3.708, 6.421, 16.41], [5.612, 5.112, 14.931], [8.249, 4.548, 15.024], [7.137, 5.76, 12.864], [1.617, 4.998, 15.292], [0.62, 2.023, 16.337], [4.912, 2.296, 19.072], [4.803, 0.979, 15.571], [1.232, 2.082, 18.19], [1.237, 1.314, 13.392], [6.644, 3.196, 13.441], [5.863, 2.476, 16.076], [2.932, 5.071, 15.215], [5.852, 9.231, 14.14], [1.005, 5.878, 15.933], [1.709, 2.188, 14.884], [3.491, 2.294, 15.289], [3.241, 8.933, 15.269]]}, "run_times": ["melt and quench of 2 cells with the learned potential PET-MAD, 64 runs (165 atoms): 2,053 to 5,381 s each on 4 vCPUs (AMD EPYC, Intel Xeon).", "r²SCAN relaxation, 126 runs (165 atoms): 139 to 1,157 s each on 16 vCPUs (AMD EPYC, Intel Xeon).", "HSE06 single point, 4 runs (165 atoms): 400 to 751 s each on 16 vCPUs (AMD EPYC, Intel Xeon)."]}